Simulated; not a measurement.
{"formula": "CrRhO4", "space_group": "P2_1/c", "property": "relaxed structure and formation energy", "method": {"name": "r²SCAN+U (U = 1 eV on Cr)", "program": "dft", "known_error": "On oxides and halides with a U in our tests, it missed measured formation enthalpies by 0.03 eV per atom and volumes by 1% on average. Its competing phases and elements may have used any of our builds. Put on one zero, their energies agreed within 0.13 meV per atom in nine of ten, but about one magnetic run in fifty ended in another state."}, "notes": ["A learned potential took the relaxation's first steps, and DFT finished it. No distortion of lower symmetry was looked for, except any that an order of spins or orbitals brings, so the crystal may be unstable against one.", "The hull is built from a list of measured and predicted phases of these elements, in the same method. Most of those were relaxed by a learned potential and then loosely by DFT, which in a few left the potential's cell as it was.", "The energies of the metals with a U, and of O₂, F₂ and Cl₂, each have a shift that is fitted to measured formation enthalpies.", "The states at the Fermi level are averaged over about 0.1 eV.", "A label such as O1 counts that element's sites, in the structure's order.", "The formation energy is relative to Cr's fitted energy, fcc Rh and O₂'s fitted energy.", "The calculation leaves out spin–orbit coupling, which is strong on Rh, and can change or remove the moments, and with them the order and any gap.", "r²SCAN+U can choose the wrong magnetic order, or give one to a crystal that really has none."], "caution": "Some of these results are doubtful; see the notes after them.", "structure": {"cell": {"a": 5.373, "b": 4.475, "c": 5.369, "beta": 111.99}, "sites": [["Cr", "2a", 0, 0, 0], ["Rh", "2d", 0.5, 0, 0.5], ["O", "4e", 0.145, 0.1978, 0.343], ["O", "4e", 0.3421, 0.6889, 0.6442]], "relaxed_in": "r²SCAN+U (U = 1 eV on Cr)", "before_relaxation": {"source": "a calculated one from the Alexandria database", "space_group": "P2_1/c", "cell": {"a": 5.493, "b": 4.539, "c": 5.475, "beta": 112.17}, "sites": [["Cr", "2a", 0, 0, 0], ["Rh", "2d", 0.5, 0, 0.5], ["O", "4e", 0.148, 0.1965, 0.3443], ["O", "4e", 0.3446, 0.6951, 0.6499]]}}, "values": {"formation_energy_eV_per_atom": -1.567, "energy_above_hull_meV_per_atom": 0, "band_gap_eV": 0.0, "states_at_fermi_level_per_eV_per_atom": 0.15, "unenhanced_sommerfeld_coefficient_mJ_per_K2_per_mol_of_atoms": 0.36, "density_g_per_cm3": 6.07, "volume_Å3_per_atom": 9.98, "magnetic_order": "ferrimagnetic", "kind_of_order_is_decided_in_this_method": true, "net_moment_μB_per_formula_unit": 1.0, "dimensions_of_bonding": 3, "is_polar": false, "nearest_neighbours_Å": {"Cr–O": 1.9, "Rh–O": 1.94}, "neighbours": {"Cr": "6 O (2 at 1.90, 2 at 1.91 and 2 at 1.93 Å) [CrO₆ octahedron, angles 80 to 100°]", "Rh": "6 O (2 at 1.94, 2 at 1.97 and 2 at 1.98 Å) [RhO₆ octahedron, angles 77 to 103°]", "O1": "2 Cr at 1.91 and 1.93 Å and 1 Rh at 1.98 Å", "O2": "1 Cr at 1.90 Å and 2 Rh at 1.94 and 1.97 Å"}, "shortest_distances_of_other_pairs_Å": {"Cr–Rh": 3.0, "Cr–Cr": 3.49, "Rh–Rh": 3.49}, "lowest_mixture_of_other_formulas": [{"formula": "CrRh2O6", "space_group": "P4_2/mnm", "share_of_atoms": 0.75, "formation_energy_eV_per_atom": -1.397, "structure_is_by_analogy": true}, {"formula": "CrO2", "space_group": "P4_2/mnm", "share_of_atoms": 0.25, "formation_energy_eV_per_atom": -2.077, "structure_is_from": "the Materials Project"}], "energy_above_that_mixture_meV_per_atom": 0}, "notes_on_the_results": {"notes": ["Through its 6 O, Cr shares edges with 2 Rh, and corners with 4 Cr (Cr–O–Cr 132°) and 4 Rh. Through its 6 O, Rh shares edges with 2 Cr, and corners with 4 Cr and 4 Rh (Rh–O–Rh 127°).", "Another structure of this formula, one built by analogy with a form of CrIrO₄, in space group Cmmm, lies 5 meV per atom above the crystal, which counts as a tie, and has nearly the same volume.", "The relaxed crystal is itself among the listed phases, one from OQMD.", "Occupations of the d shells' natural orbitals, out of 1 for each spin, with U = 1 eV on Cr: Cr, majority 0.97, 0.87, 0.67, 0.40, 0.36 and minority 0.30, 0.28, 0.16, 0.14, 0.09.", "The electrons with a U may settle in several states, and this is the lowest that a search found in this cell.", "Its electrons could fill whole bands, but these overlap the next by at least 0.89 eV.", "The crystal comes out as a metal with its U, which suits insulators: a U favours moments, and an order of charges or orbitals that would open a gap can be missed."]}, "run_times": {"relaxation_and_ground_state": ["The learned potential PET-OMat, first guess at the structure, which DFT may not use (12 atoms): 8 s on 4 vCPUs (AMD EPYC).", "r²SCAN+U single point, 3 runs (12 atoms, spin-polarised): from 2.5 min (72 k-points) to 7.0 min (120 k-points, light settings) on 4 vCPUs (Intel Xeon), summing to 14 min.", "r²SCAN+U single point, 3 runs (24 atoms, spin-polarised, light settings): from 17 s (90 k-points) to 85 s (80 k-points) on 16 vCPUs, summing to 2.0 min.", "r²SCAN+U search for the lowest filling of the orbitals, 2 runs (12 atoms, 24 k-points, spin-polarised, light settings): 13 to 25 s each on 4 vCPUs (Intel Xeon).", "r²SCAN+U single point, 19 runs (12 atoms): from 6 s (48 k-points, spin-polarised, light settings) to 61 s (192 k-points, spin-polarised, light settings) on 4 vCPUs (Intel Xeon), summing to 8.4 min.", "r²SCAN+U single point, 14 runs (spin-polarised): from 6 s (12 atoms, 120 k-points, light settings) to 54 s (24 atoms, 90 k-points, light settings) on 16 vCPUs, summing to 5.5 min.", "r²SCAN+U relaxation, 5 runs (spin-polarised): from 17 s (12 atoms, 288 k-points, 7 steps) to 1.7 min (24 atoms, 168 k-points, 5 steps) on 16 vCPUs, summing to 4.6 min.", "r²SCAN+U single point with band energies, 2 runs (12 atoms, 720 k-points, spin-polarised): 24 s (bands at 10 k-points) and 38 s (bands at 482 k-points) on 16 vCPUs (Intel Xeon).", "Together these used 5.1 vCPU-hours."]}}